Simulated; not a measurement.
{"series": "AlH3*, on the clean faces of conductors", "what_changes": "the face", "about": "These values are gathered from the members' own records, and the series may have further members that aren't given here. A pair of members is compared in the methods that have both. The methods disagree on it if two put it in opposite orders, each by more than any stated margin, and it's otherwise too close to tell if one is within that margin. Signs are counted likewise. A percentage is null where the mean size is within the margin. Agreement between methods doesn't show that they're right.", "quantities": [{"quantity": "the energy of AlH3(g) → AlH3*, in eV", "methods_and_checks": ["Plane-wave PAW DFT. rev-vdW-DF2 made the structures and vibrations, from starts that learned potentials proposed, and r²SCAN+rVV10, optB88-vdW and RPBE are single points on those structures. optB88-vdW is close kin to rev-vdW-DF2, so their agreement shows little, and RPBE has no dispersion, so it binds large fragments too weakly. A star marks what is adsorbed. Each fragment is alone in its cell on a clean face, where a film that grows is crowded and rough. Energies are electronic, with no zero-point energy unless they say so. Against 9 binding energies of H, O and small molecules on Ru, Rh and Ir, derived from measurements, the mean absolute error was 0.33 eV (29% of the mean size) in rev-vdW-DF2, 0.49 (43%) in r²SCAN+rVV10, 0.33 (29%) in optB88-vdW and 0.29 (25%) in RPBE. In rev-vdW-DF2, all of them were too strong. RPBE's error is mostly that of NH₃ and two alkanes, which it binds too weakly or not at all. In rev-vdW-DF2, 7 differences between them of over 0.2 eV (0.61 on average) were 25% off, and 100% had the right sign. So rev-vdW-DF2 missed our pass mark (0.2 eV and 25%, with differences under 50% off and 85% right in sign). Trends between faces are barely tested. No measured case had a halogen, a precursor or a large ligand, or was on Mo or a compound. In all 26 whole reactions that were checked against tabulated enthalpies (of metal halides, carbonyls and RuO₄), all four methods put the way from the gaseous precursor to the film too far uphill, by a mean 1.6 to 1.9 eV a molecule (47% to 57% of the mean size). Their spread doesn't show this error, and how it's shared among the steps is unknown."], "members": [{"member": "Al₃Sc(111)", "note": "In DFT 1 of its 5 starts didn't stay whole, and the lowest of those became AlH2* + H*, so this minimum may be a high and short-lived one, whose energy is no guide to how strongly the face binds it.", "rev-vdW-DF2": -1.92, "r²SCAN+rVV10": -2.12, "optB88-vdW": -1.85, "RPBE": -1.43}, {"member": "Al₃Ta(110)", "rev-vdW-DF2": -2.15, "r²SCAN+rVV10": -2.44, "optB88-vdW": -2.09, "RPBE": -1.78}, {"member": "Al₃Ti(110)", "rev-vdW-DF2": -1.94, "r²SCAN+rVV10": -2.2, "optB88-vdW": -1.87, "RPBE": -1.57}, {"member": "Co(0001)", "note": "In DFT 2 of its 4 starts didn't stay whole, and the lowest of those became AlH* + 2 H*, so this minimum may be a high and short-lived one, whose energy is no guide to how strongly the face binds it.", "rev-vdW-DF2": -2.44, "r²SCAN+rVV10": -2.56, "optB88-vdW": -2.25, "RPBE": -1.61}, {"member": "CoAl(110)", "rev-vdW-DF2": -3.63, "r²SCAN+rVV10": -4.16, "optB88-vdW": -3.43, "RPBE": -3.11}, {"member": "Cu(111)", "note": "In DFT 2 of its 4 starts didn't stay whole, and the lowest of those became AlH2* + H*, so this minimum may be a high and short-lived one, whose energy is no guide to how strongly the face binds it.", "rev-vdW-DF2": -1.79, "r²SCAN+rVV10": -2.26, "optB88-vdW": -1.68, "RPBE": -1.2}, {"member": "D0₂₃-ZrAl₃(110)", "rev-vdW-DF2": -2.19, "r²SCAN+rVV10": -2.46, "optB88-vdW": -2.12, "RPBE": -1.83}, {"member": "Ir(111)", "rev-vdW-DF2": -4.26, "r²SCAN+rVV10": -4.87, "optB88-vdW": -4.09, "RPBE": -3.64}, {"member": "IrAl(110)", "rev-vdW-DF2": -3.73, "r²SCAN+rVV10": -4.31, "optB88-vdW": -3.5, "RPBE": -3.27}, {"member": "Mo(110)", "note": "In DFT 2 of its 4 starts didn't stay whole, and the lowest of those became AlH* + 2 H*, so this minimum may be a high and short-lived one, whose energy is no guide to how strongly the face binds it.", "rev-vdW-DF2": -3.19, "r²SCAN+rVV10": -3.54, "optB88-vdW": -3.09, "RPBE": -2.72}, {"member": "Ni(111)", "note": "In DFT 1 of its 4 starts didn't stay whole, and the lowest of those became AlH* + 2 H*, so this minimum may be a high and short-lived one, whose energy is no guide to how strongly the face binds it.", "rev-vdW-DF2": -2.49, "r²SCAN+rVV10": -2.78, "optB88-vdW": -2.32, "RPBE": -1.7}, {"member": "NiAl(100)", "rev-vdW-DF2": -2.88, "r²SCAN+rVV10": -3.23, "optB88-vdW": -2.82, "RPBE": -2.38}, {"member": "NiAl(110)", "rev-vdW-DF2": -2.12, "r²SCAN+rVV10": -2.52, "optB88-vdW": -2.01, "RPBE": -1.62}, {"member": "Ni₂Al₃(10-11)", "rev-vdW-DF2": -2.38, "r²SCAN+rVV10": -2.67, "optB88-vdW": -2.32, "RPBE": -1.95}, {"member": "Pt(111)", "rev-vdW-DF2": -3.54, "r²SCAN+rVV10": -4.2, "optB88-vdW": -3.29, "RPBE": -2.71}, {"member": "Rh(111)", "rev-vdW-DF2": -3.74, "r²SCAN+rVV10": -4.24, "optB88-vdW": -3.59, "RPBE": -3.1}, {"member": "RhAl(110)", "rev-vdW-DF2": -3.24, "r²SCAN+rVV10": -3.72, "optB88-vdW": -3.03, "RPBE": -2.74}, {"member": "Ru(0001)", "rev-vdW-DF2": -3.7, "r²SCAN+rVV10": -4.17, "optB88-vdW": -3.53, "RPBE": -3.09}, {"member": "RuAl(100)", "rev-vdW-DF2": -2.41, "r²SCAN+rVV10": -2.67, "optB88-vdW": -2.37, "RPBE": -2.03}, {"member": "RuAl(110)", "rev-vdW-DF2": -3.89, "r²SCAN+rVV10": -4.38, "optB88-vdW": -3.7, "RPBE": -3.39}, {"member": "W(110)", "rev-vdW-DF2": -3.49, "r²SCAN+rVV10": -3.96, "optB88-vdW": -3.36, "RPBE": -3.05}, {"member": "γ-TiAl(110)", "rev-vdW-DF2": -2.02, "r²SCAN+rVV10": -2.29, "optB88-vdW": -1.92, "RPBE": -1.58}, {"member": "θ-CuAl₂(001)", "rev-vdW-DF2": -1.97, "r²SCAN+rVV10": -2.23, "optB88-vdW": -1.92, "RPBE": -1.58}, {"member": "θ-CuAl₂(101)", "rev-vdW-DF2": -1.6, "r²SCAN+rVV10": -1.81, "optB88-vdW": -1.55, "RPBE": -1.18}], "agreement": {"margin": 0.05, "all methods but RPBE": {"on_each_member's_sign": {"agree": 24, "disagree": 0}, "on_each_pair's_order": {"agree": 248, "disagree": 8, "too_close_to_tell": 20}}, "all methods": {"on_each_member's_sign": {"agree": 24, "disagree": 0}, "on_each_pair's_order": {"agree": 232, "disagree": 14, "too_close_to_tell": 30}}, "r²SCAN+rVV10 against rev-vdW-DF2": {"on_each_member's_sign": {"agree": 24, "disagree": 0}, "on_each_pair's_order": {"agree": 251, "disagree": 4, "too_close_to_tell": 21}, "mean_difference": -0.378, "mean_absolute_difference_as_percent_of_the_mean_size": 13.6, "mean_absolute_difference_in_changes_between_members_as_percent_of_their_mean_size": 17.8}, "optB88-vdW against rev-vdW-DF2": {"on_each_member's_sign": {"agree": 24, "disagree": 0}, "on_each_pair's_order": {"agree": 258, "disagree": 1, "too_close_to_tell": 17}, "mean_difference": 0.125, "mean_absolute_difference_as_percent_of_the_mean_size": 4.5, "mean_absolute_difference_in_changes_between_members_as_percent_of_their_mean_size": 8.0}, "RPBE against rev-vdW-DF2": {"on_each_member's_sign": {"agree": 24, "disagree": 0}, "on_each_pair's_order": {"agree": 240, "disagree": 7, "too_close_to_tell": 29}, "mean_difference": 0.519, "mean_absolute_difference_as_percent_of_the_mean_size": 18.7, "mean_absolute_difference_in_changes_between_members_as_percent_of_their_mean_size": 16.3}}}]}